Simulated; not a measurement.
{"formula": "VTc2O9", "space_group": "Cmc2_1", "property": "refractive index and optical absorption", "method": {"name": "r²SCAN+rVV10 by independent particles, moved to HSE06's gap, without excitons, local fields, phonons or spin–orbit coupling", "program": "dft", "known_error": "We have no test on magnets, and in our tests on 54 other crystals with direct gaps over 1.2 eV, it missed the refractive index measured below the gap by 3% on average."}, "notes": ["HSE06 can hold up moments and open a false gap in a compound that is really a metal, as many with one d electron or a mixed valence are.", "The onsets share the error of HSE06's gap. In our tests on seven magnetic oxides of Ti or V, HSE06's gap was 0.9 to 2.2 eV wider than the measured one.", "The remaining notes are on the crystal's structure and ground state.", "Without a U, the gap in r²SCAN+rVV10 of a compound with moments on an open d shell can be several times too narrow.", "r²SCAN+rVV10 can choose the wrong magnetic order, or give one to a crystal that really has none."], "caution": "Some of these results are doubtful; see the notes after them.", "values": {"refractive_index_at_long_wavelengths": 2.33, "electronic_permittivity": 5.43, "refractive_index_at_589_nm": 3.05, "refractive_index_at_589_nm_by_polarisation": {"along a": 4.0, "along b": 2.56, "along c": 2.32}, "birefringence_at_long_wavelengths": 0.298, "birefringence_at_589_nm": 1.688, "abbe_number": null, "onset_of_direct_absorption_at_1_per_μm_eV": 2.16, "onset_above_band_gap_eV": 0.0, "onset_of_direct_absorption_at_10_per_μm_eV": 2.2, "direct_absorption_at_589_nm_per_μm": 0, "efficiency_of_an_ideal_solar_cell_0.5_μm_thick_by_direct_absorption_percent": 18.3}, "structure": {"cell": {"a": 5.58, "b": 14.423, "c": 8.75}, "sites": [["V", "4a", 0, 0.1169, 0], ["Tc", "4a", 0, 0.2242, 0.4192], ["Tc", "4a", 0, 0.4745, 0.0934], ["O", "4a", 0, 0.0659, 0.8423], ["O", "4a", 0, 0.1295, 0.5309], ["O", "4a", 0, 0.1926, 0.2317], ["O", "4a", 0, 0.3997, 0.242], ["O", "4a", 0, 0.4161, 0.9265], ["O", "8b", 0.2447, 0.212, 0.9634], ["O", "8b", 0.2517, 0.4536, 0.6052]], "relaxed_in": "r²SCAN+rVV10", "starting_structure": "a guess, made by putting other elements into another crystal's structure, and relaxing or resizing it with learned potentials"}, "ground_state": {"method": "r²SCAN+rVV10", "program": "dft", "energy_above_hull_meV_per_atom": 8, "magnetic_order": "antiferromagnetic"}, "notes_on_the_results": {"notes": ["Every transition is moved up by 1.26 eV, which makes the least direct gap 2.16 eV, as in HSE06. That is also its band gap.", "The transition across r²SCAN+rVV10's least direct gap is weak: its Kane energy 2|p|²/m is 0.31 eV, as a mean over polarisations (0.92 along a, 0.00 along b and 0.00 along c). That is summed over the 2 transitions within about 0.03 eV of the lowest. The first transition at that point whose mean Kane energy is 1 eV or more lies 3.01 eV higher. But absorption is strong just above that gap, so the transition across the least direct gap doesn't describe the edge.", "Some polarisation reaches 1 per μm at 2.16 eV, and at 2.49 eV all of them do, a spread of 0.33 eV. By axis, it is first reached at 2.16 eV along a, 2.45 eV along b and 2.49 eV along c.", "Up to 9 eV, the mean ε₂, smoothed by 0.1 eV, has 5 peaks, of which the lowest in energy and the most prominent are 5.7 at 2.3 eV, 4.9 at 2.9 eV, 8.8 at 5.3 eV and 4.8 at 8.0 eV.", "The mean index doesn't rise from 656 nm to 486, where it is 2.68 and 2.38, so it has no Abbe number.", "Sunlight (AM1.5G) offers 11.4 mA/cm² above the band gap of 2.16 eV, of which a film 500 nm thick on a mirror, with no reflection at its front, absorbs 10.7. With only the radiative loss of a perfect absorber with that gap, a film's efficiency would be 18.3%. That is as uncertain as the absorption near the edge.", "The shift exceeds the gap that it corrects, so the strength of the absorption near the edge is uncertain. Where that absorption is strong, the index is uncertain too, even at long wavelengths. In a magnet one shift for all transitions is crude, and those within an ion's own shell, which colour many such crystals, are missing. Local fields would lower the index and the absorption most for light polarised perpendicular to its layers. In our tests on four layered semiconductors, that index less the one within the layers was 0.2 to 0.6 too high, so a large birefringence may be half the real one, and a small one many times too small or of the wrong sign.", "The order of its spins splits polarisations that the given structure makes alike, so the spread of the onsets is unsure, and the birefringence may owe something to that order."]}, "run_times": {"this_property": ["HSE06 single point with band energies (48 atoms, 12 k-points, bands at 7 k-points, spin-polarised): 4.6 min on 32 vCPUs (Intel Xeon).", "r²SCAN+rVV10 single point with independent-particle optics (48 atoms, 60 k-points, 402 bands, k·p interpolation between the k-points, spin-polarised): 7.1 min on 16 vCPUs (Intel Xeon).", "r²SCAN+rVV10 single point with independent-particle optics (48 atoms, 60 k-points, 1 k-point for the optics, 122 empty bands, spin-polarised): 5.5 min on 16 vCPUs (Intel Xeon).", "Together these used 5.8 vCPU-hours."]}}